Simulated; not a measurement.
{"formula": "BaInF5", "space_group": "P2_1/c", "property": "refractive index and optical absorption", "method": {"name": "r²SCAN by independent particles, moved to HSE06's gap, without excitons, local fields, phonons or spin–orbit coupling", "program": "dft", "known_error": "In our tests on 54 crystals with direct gaps over 1.2 eV, it missed the refractive index measured below the gap by 3% on average, while Abbe numbers were about a quarter too high, and absorption near the edge was often only half the measured."}, "notes": ["The onsets rest on HSE06's gap, which is too narrow in such halides, and leave out excitons, which lower a real edge and so take back part of that error. In our tests on five, that gap lay from 1.5 eV under the measured edge of absorption to 0.3 above it.", "The remaining notes are on the crystal's structure and ground state.", "The gap of a halide in r²SCAN is typically 25 to 35% too narrow, by our tests."], "caution": "The crystal's structure or ground state is in some doubt; see the notes after the results.", "structure": {"cell": {"a": 7.588, "b": 7.707, "c": 15.619, "beta": 95.66}, "sites": [["Ba", "4e", 0.003, 0.1484, 0.363], ["Ba", "4e", 0.303, 0.6547, 0.4131], ["In", "4e", 0.1923, 0.1806, 0.1247], ["In", "4e", 0.4947, 0.1196, 0.3378], ["F", "4e", 0.0073, 0.5165, 0.604], ["F", "4e", 0.0243, 0.2006, 0.705], ["F", "4e", 0.0392, 0.1705, 0.5357], ["F", "4e", 0.3107, 0.6588, 0.2428], ["F", "4e", 0.3102, 0.5022, 0.907], ["F", "4e", 0.3109, 0.6999, 0.0693], ["F", "4e", 0.3165, 0.0455, 0.2301], ["F", "4e", 0.3314, 0.1707, 0.8487], ["F", "4e", 0.3555, 0.0804, 0.0401], ["F", "4e", 0.3984, 0.1386, 0.6499]], "relaxed_in": "r²SCAN", "starting_structure": "a calculated one from the Materials Project"}, "values": {"refractive_index_at_long_wavelengths": 1.5, "electronic_permittivity": 2.25, "refractive_index_at_589_nm": 1.51, "refractive_index_at_589_nm_by_polarisation": {"perpendicular to the ab plane": 1.5, "along b": 1.5, "along a": 1.52}, "birefringence_at_long_wavelengths": 0.019, "birefringence_at_589_nm": 0.02, "abbe_number": 84, "onset_of_direct_absorption_at_1_per_μm_eV": 7.38, "onset_above_band_gap_eV": 0.15, "onset_of_direct_absorption_at_10_per_μm_eV": 8.04, "direct_absorption_at_589_nm_per_μm": 0, "efficiency_of_an_ideal_solar_cell_0.5_μm_thick_by_direct_absorption_percent": 0.0}, "ground_state": {"method": "r²SCAN", "program": "dft", "energy_above_hull_meV_per_atom": 21, "magnetic_order": "none"}, "notes_on_the_results": {"notes": ["Every transition is moved up by 1.38 eV, which makes the least direct gap 7.23 eV, as in HSE06. That is also its band gap.", "The transition across r²SCAN's least direct gap, at Γ, is forbidden or nearly so: its Kane energy 2|p|²/m is under 0.01 eV. The first transition at that point whose mean Kane energy is 1 eV or more lies 0.51 eV higher.", "Some polarisation reaches 1 per μm at 7.32 eV, and at 7.65 eV all of them do, a spread of 0.34 eV. The first polarisation lies along b and the last at 4° from a, 90° apart.", "Up to 14 eV, the mean ε₂, smoothed by 0.1 eV, has peaks of 1.4 at 9.6 eV and 2.4 at 12.5 eV.", "The remaining notes are on the crystal's structure and ground state.", "Learned potentials relaxed some other structures of this formula and put them higher, and DFT didn't calculate them, so one may still be lower."]}, "run_times": {"this_property": ["HSE06 single point with band energies (56 atoms, 9 k-points, bands at 8 k-points): 53 s on 32 vCPUs (AMD EPYC).", "r²SCAN single point with independent-particle optics (56 atoms, 24 k-points, 12-point k-mesh for the optics, 470 bands, k·p interpolation between the k-points): 2.2 min on 16 vCPUs (AMD EPYC).", "r²SCAN single point with independent-particle optics (56 atoms, 24 k-points, 1 k-point for the optics, 164 empty bands): 53 s on 16 vCPUs (AMD EPYC).", "Together these used 78 vCPU-minutes."]}}